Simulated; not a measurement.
{"subject": "A step of wet etching: the Ge–O bond of Ge(OH)₃–OGe(OH)₃, attacked in water by H₃PO₄, with no further water molecules", "context": "The cluster is a free molecule that stands for one site of GeO₂, with no lattice to hold it. The etchant is met in hot phosphoric acid. Clusters and etchants are crossed systematically, so this needn't be a workable etch, and one step's rate isn't a film's etch rate.", "cluster_smiles": "[OH][Ge]([OH])([OH])[O:2][Ge:1]([OH])([OH])[OH]", "etchant_smiles": "[OH:3]P(O)(O)=O", "numbered_atoms": "1 is the centre, 2 leaves it, and 3 or an atom like it attacks. Protons on N, O, S and halogens are free to move, so the names are of the starting forms.", "total_charge": 0, "method": {"search": "A learned potential (OrbMol-v2), with a correction for the solvent that we fitted to DFT, searched at random for the complexes, intermediates and saddles, with protons passing directly or by way of the other molecules. It kept only paths on which the named etchant breaks the named bond, though a water may bind the centre too, and which leave the cluster's other bonds whole. So an attack by another of the molecules, on another bond or on a capping group may be faster. Most of that search ran on a quicker network that we taught to copy the potential, which then refined the lowest. All structures are closed shells, so no path by way of radicals, or of the solid's own electrons and holes, was searched.", "structures_and_vibrations": "B3LYP-D4 in PySCF, in a C-PCM continuum of water with SMD's radii (but at least 2 Å for metals), then converged the lowest candidates, followed each saddle downhill to both its ends by relaxations in short steps, and gave the vibrations, by differences of its forces. Its basis is def2-SVP on H to F, and def2-TZVP on heavier atoms without the main groups' f functions, with diffuse functions on N, chalcogens and halogens. Every structure, vibration and energy here is from DFT or beyond. ", "energies": "Final energies are single points by PySCF, in the def2-TZVPD basis with density fitting, in SMD's continuum of water at 25 °C, with SMD18's radii for Br and I and at least 2 Å for each metal. Elements past Kr have def2's scalar-relativistic core potentials, and there is no other relativity, no spin–orbit coupling and no counterpoise correction. The second continuum is C-PCM, with 1.2 times the van der Waals radii (1.32 Å for H, and at least 2.4 Å for metals) and no surface tensions. The values in a vacuum are on the same structures. There most ions with two or more negative charges don't bind their last electrons, which only the basis holds in. CCSD(T) is a composite estimate of its basis limit in a vacuum, with ωB97M-V's solvation energy added: Hartree–Fock in quadruple zeta, MP2's correlation extrapolated from triple and quadruple zeta (both by PySCF), and Psi4's DLPNO-CCSD(T) less its local MP2 in triple zeta, with its normal cut-offs, but for a tight one on pairs and looser ones on triples. The bases are jun-cc-pV(n+d)Z for H, B to F and Al to Cl, cc-pwCVnZ for the d block, and aug-cc-pwCVnZ less its highest diffuse shell for the heavier p block, with core potentials from Cu on. The d block's outer cores and the heavier p block's d shells are correlated, and other cores are frozen. On 14 small reactions of ours, the local approximation was 0.014 eV (0.6% of their mean size) from canonical CCSD(T) on average, and at most 0.04 eV (3%), and bound every complex a little too weakly.", "charges_and_bond_orders": "Charges, Wiberg's bond orders (both in intrinsic atomic orbitals) and frontier levels are ωB97M-V's in SMD. Atoms are numbered by their lines in that point's own structure, and angles are in degrees.", "free_energies": "A free energy adds to each method's energy the zero-point and thermal terms of a rigid rotor and harmonic oscillator, with Grimme's free-rotor entropy for soft modes, at 1 mol/L. Each state is the lowest arrangement that was found for it, with no symmetry number or entropy of conformers, so values are for one bond. Changes of conformer and of hydrogen bonds, the moves of protons away from an intermediate's centre or within the reactants' and products' complexes, and a metal's uptake of water are all taken to be fast.", "barriers_and_rates": "The barrier is the largest rise in free energy along the path, from the separate reactants, their complex, or any intermediate that is reached before that rise's top. B3LYP-D4, with estimated thermal terms, judges which minima off the path are so reached. But where such a minimum seemed deep enough to raise the barrier, and its way in lay within about 30 kJ/mol of that top, ωB97M-V at 25 °C settles it for all methods. Every method's barrier is along the path that is lowest by ωB97M-V, which needn't be its own lowest. Rates are Eyring's, with no tunnelling or recrossing. The continuum is that of pure water at 25 °C at every temperature, which is a rough stand-in for a hot or concentrated bath, and its own entropy is counted in the energy. Bringing molecules together costs a gas's entropy here, so a barrier from the separate reactants probably grows too fast with temperature, by roughly 15 kJ/mol in 100 K, and these rates give no reliable activation energy."}, "known_errors": "These calculations missed their check against measurements, in every method. On 31 measured rates of molecules in water, ωB97M-V's barriers are 13 kJ/mol (17%) off on average, which is over a hundredfold in rate. It orders 49 of 53 clearly different pairs of molecules' rates rightly, but its differences are about as far off as the measured ones are large. Against 19 etch rates of Si, Ge and their compounds, each taken as one site's barrier, it's 27 kJ/mol (30%) off, and orders only 16 of 21 clear pairs rightly, so it doesn't predict selectivities. Its 22 activation energies are 30 kJ/mol (51%) too low on average. No molecule tested an oxidation, fluoride's attack on Si, or any bond of Si or Ge but Si–O, and nothing tested HfO₂, ZrO₂, a low-k film or any III–V compound but AlN. In our own tests, three new searches in place of the one, with an earlier and less thorough way of following them up, moved 102 barriers by 4 kJ/mol (6%) on average, 13 of them by over 10, and by at most 26. Converging and vibrating the structures again in a triple-zeta basis on every atom moved 21 smaller cases' barriers by 1.2 kJ/mol (1.4%) on average, and by at most 4. The forces leave out the grid's response. Adding it, on a finer grid, moved 34 structures' free energies by 0.3 kJ/mol on average (0.4% of a typical barrier), and by at most 3.", "separate_reactants": {"about": "The zero of every level is the cluster alone at 1 mol/L, and the etchant together with its waters at 1 mol/L, each in the continuum.", "cluster": {"centre": "Ge6", "centre's_charge": 1.8, "centre's_neighbours": [{"atoms": "Ge6–O5", "group": "O(Ge), which leaves", "length_ang": 1.78, "bond_order": 0.73, "charge": -0.94, "hydrogen_bonds_accepted": 0}, {"atoms": "Ge6–O7", "group": "OH", "length_ang": 1.769, "bond_order": 0.79, "charge": -0.87, "hydrogen_bonds_accepted": 0, "angle_from_the_leaving_atom": 110}, {"atoms": "Ge6–O8", "group": "OH", "length_ang": 1.774, "bond_order": 0.78, "charge": -0.88, "hydrogen_bonds_accepted": 0, "angle_from_the_leaving_atom": 110}, {"atoms": "Ge6–O9", "group": "OH", "length_ang": 1.768, "bond_order": 0.79, "charge": -0.87, "hydrogen_bonds_accepted": 0, "angle_from_the_leaving_atom": 111}], "highest_filled_eV": -11.494, "lowest_empty_eV": 0.254}, "etchant_with_its_waters": {"molecules": "H₃PO₄", "highest_filled_eV": -11.412}}, "mechanism": "associative: the centre takes a new group, and the bond breaks afterwards", "lowest_path_found": [{"point": "the reactants' complex", "molecules": "Ge₂H₆O₇ + H₃PO₄", "free_energy_at_25_C_kJ_per_mol": {"ωB97M-V": -8.6, "PBE0-D3(BJ)": -16.9, "r²SCAN-D4": -16.9, "LC-ωPBE-D3(BJ)": -10.6, "ωB97M-V in C-PCM": -6.7}, "energy_without_thermal_terms_by_ωB97M-V_kJ_per_mol": -73.3, "centre": "Ge6", "centre's_charge": 1.8, "centre's_neighbours": [{"atoms": "Ge6–O5", "group": "O(Ge), which leaves", "length_ang": 1.771, "bond_order": 0.75, "charge": -0.93, "hydrogen_bonds_accepted": 0}, {"atoms": "Ge6–O7", "group": "OH", "length_ang": 1.761, "bond_order": 0.81, "charge": -0.88, "hydrogen_bonds_accepted": 0, "angle_from_the_leaving_atom": 114}, {"atoms": "Ge6–O8", "group": "OH", "length_ang": 1.795, "bond_order": 0.71, "charge": -0.82, "hydrogen_bonds_accepted": 1, "angle_from_the_leaving_atom": 110}, {"atoms": "Ge6–O9", "group": "OH", "length_ang": 1.763, "bond_order": 0.81, "charge": -0.85, "hydrogen_bonds_accepted": 0, "angle_from_the_leaving_atom": 103}]}, {"point": "saddle 1", "what": "Between the two ends of its descents, Ge6–O14 forms and H22 moves from O12 to O5.", "unstable_mode_per_cm": "456i", "that_mode_mostly_changes": ["O12–H22", "O5–H22"], "free_energy_at_25_C_kJ_per_mol": {"ωB97M-V": 25.7, "PBE0-D3(BJ)": 24.7, "r²SCAN-D4": 16.1, "LC-ωPBE-D3(BJ)": 25.6, "ωB97M-V in C-PCM": 16.7}, "energy_without_thermal_terms_by_ωB97M-V_kJ_per_mol": -26.6, "centre": "Ge6", "centre's_charge": 1.75, "centre's_neighbours": [{"atoms": "Ge6–O5", "group": "OH(Ge), which leaves", "length_ang": 1.87, "bond_order": 0.55, "charge": -0.82, "hydrogen_bonds_accepted": 0}, {"atoms": "Ge6–O7", "group": "OH", "length_ang": 1.784, "bond_order": 0.77, "charge": -0.87, "hydrogen_bonds_accepted": 0, "angle_from_the_leaving_atom": 121}, {"atoms": "Ge6–O8", "group": "OH", "length_ang": 1.781, "bond_order": 0.77, "charge": -0.87, "hydrogen_bonds_accepted": 0, "angle_from_the_leaving_atom": 115}, {"atoms": "Ge6–O9", "group": "OH", "length_ang": 1.838, "bond_order": 0.63, "charge": -0.87, "hydrogen_bonds_accepted": 0, "angle_from_the_leaving_atom": 86}, {"atoms": "Ge6–O14", "group": "O(P)", "length_ang": 2.027, "bond_order": 0.41, "charge": -0.97, "hydrogen_bonds_accepted": 0, "angle_from_the_leaving_atom": 86}], "other_changing_bonds": [{"atoms": "O5–H22", "length_ang": 1.154, "bond_order": 0.46}, {"atoms": "O12–H22", "length_ang": 1.266, "bond_order": 0.36}]}, {"point": "intermediate 1", "what": "an adduct", "molecules": "Ge₂H₉PO₁₁", "free_energy_at_25_C_kJ_per_mol": {"ωB97M-V": 20.9, "PBE0-D3(BJ)": 21.7, "r²SCAN-D4": 15.7, "LC-ωPBE-D3(BJ)": 22.2, "ωB97M-V in C-PCM": 19.1}, "energy_without_thermal_terms_by_ωB97M-V_kJ_per_mol": -41.9, "centre": "Ge6", "centre's_charge": 1.76, "centre's_neighbours": [{"atoms": "Ge6–O5", "group": "OH(Ge), which leaves", "length_ang": 2.114, "bond_order": 0.32, "charge": -0.78, "hydrogen_bonds_accepted": 0}, {"atoms": "Ge6–O7", "group": "OH", "length_ang": 1.842, "bond_order": 0.64, "charge": -0.84, "hydrogen_bonds_accepted": 1, "angle_from_the_leaving_atom": 172}, {"atoms": "Ge6–O8", "group": "OH", "length_ang": 1.776, "bond_order": 0.78, "charge": -0.86, "hydrogen_bonds_accepted": 0, "angle_from_the_leaving_atom": 86}, {"atoms": "Ge6–O9", "group": "OH", "length_ang": 1.775, "bond_order": 0.78, "charge": -0.86, "hydrogen_bonds_accepted": 0, "angle_from_the_leaving_atom": 84}, {"atoms": "Ge6–O14", "group": "O(P)", "length_ang": 1.833, "bond_order": 0.59, "charge": -0.94, "hydrogen_bonds_accepted": 0, "angle_from_the_leaving_atom": 80}]}, {"point": "saddle 2", "what": "Between the two ends of its descents, Ge6–O5 breaks.", "unstable_mode_per_cm": "47i", "that_mode_mostly_changes": ["O5–Ge6"], "free_energy_at_25_C_kJ_per_mol": {"ωB97M-V": 21.5, "PBE0-D3(BJ)": 22.4, "r²SCAN-D4": 18.9, "LC-ωPBE-D3(BJ)": 23.1, "ωB97M-V in C-PCM": 20.8}, "energy_without_thermal_terms_by_ωB97M-V_kJ_per_mol": -40.9, "centre": "Ge6", "centre's_charge": 1.79, "centre's_neighbours": [{"atoms": "Ge6–O5", "group": "OH(Ge), which leaves", "length_ang": 2.554, "bond_order": 0.13, "charge": -0.82, "hydrogen_bonds_accepted": 0}, {"atoms": "Ge6–O7", "group": "OH", "length_ang": 1.758, "bond_order": 0.82, "charge": -0.84, "hydrogen_bonds_accepted": 0, "angle_from_the_leaving_atom": 78}, {"atoms": "Ge6–O8", "group": "OH", "length_ang": 1.763, "bond_order": 0.81, "charge": -0.85, "hydrogen_bonds_accepted": 0, "angle_from_the_leaving_atom": 81}, {"atoms": "Ge6–O9", "group": "OH", "length_ang": 1.795, "bond_order": 0.72, "charge": -0.84, "hydrogen_bonds_accepted": 1, "angle_from_the_leaving_atom": 173}, {"atoms": "Ge6–O14", "group": "O(P)", "length_ang": 1.815, "bond_order": 0.61, "charge": -0.93, "hydrogen_bonds_accepted": 0, "angle_from_the_leaving_atom": 76}]}, {"point": "the products' complex", "molecules": "GeH₅PO₇ + GeH₄O₄", "free_energy_at_25_C_kJ_per_mol": {"ωB97M-V": 3.1, "PBE0-D3(BJ)": -5.6, "r²SCAN-D4": -4.4, "LC-ωPBE-D3(BJ)": 0.7, "ωB97M-V in C-PCM": 21.6}, "energy_without_thermal_terms_by_ωB97M-V_kJ_per_mol": -61.1, "centre": "Ge6", "centre's_charge": 1.82, "centre's_neighbours": [{"atoms": "Ge6–O5", "group": "OH(Ge), which leaves", "length_ang": 3.605, "bond_order": 0, "charge": -0.83, "hydrogen_bonds_accepted": 1}, {"atoms": "Ge6–O7", "group": "OH", "length_ang": 1.768, "bond_order": 0.78, "charge": -0.82, "hydrogen_bonds_accepted": 1}, {"atoms": "Ge6–O8", "group": "OH", "length_ang": 1.759, "bond_order": 0.82, "charge": -0.84, "hydrogen_bonds_accepted": 0}, {"atoms": "Ge6–O9", "group": "OH", "length_ang": 1.772, "bond_order": 0.77, "charge": -0.82, "hydrogen_bonds_accepted": 1}, {"atoms": "Ge6–O13", "group": "O(P)", "length_ang": 1.783, "bond_order": 0.69, "charge": -0.94, "hydrogen_bonds_accepted": 0}]}], "barrier": {"at_25_C_kJ_per_mol": {"ωB97M-V": 34.3, "PBE0-D3(BJ)": 41.6, "r²SCAN-D4": 35.9, "LC-ωPBE-D3(BJ)": 36.2, "ωB97M-V in C-PCM": 28.3}, "range_over_the_methods_kJ_per_mol": 13.3, "that_range_as_percent_of_ωB97M-V's_barrier": 39, "by_ωB97M-V_it_runs": "from the reactants' complex to saddle 1", "its_parts_by_ωB97M-V_kJ_per_mol": {"energy_in_a_vacuum": 38.2, "the_continuum": 8.4, "zero_point_energy": -11.9, "thermal_enthalpy": 1.0, "minus_T_times_entropy": -1.4}, "the_same_rise_by_the_structures'_B3LYP-D4_kJ_per_mol": 52.0}, "rates": [{"celsius": 25, "barrier_by_ωB97M-V_kJ_per_mol": 34.3, "log10_of_the_rate_per_second_with_1_mol_per_L_of_etchant": {"ωB97M-V": 6.8, "PBE0-D3(BJ)": 5.5, "r²SCAN-D4": 6.5, "LC-ωPBE-D3(BJ)": 6.4, "ωB97M-V in C-PCM": 7.8}, "log10_of_the_dilute_rate_constant_from_the_separate_reactants_by_ωB97M-V_L_per_mol_s": 8.3}, {"celsius": 80, "barrier_by_ωB97M-V_kJ_per_mol": 36.4, "log10_of_the_rate_per_second_with_1_mol_per_L_of_etchant": {"ωB97M-V": 7.5, "PBE0-D3(BJ)": 6.7, "r²SCAN-D4": 7.6, "LC-ωPBE-D3(BJ)": 7.5, "ωB97M-V in C-PCM": 8.1}}, {"celsius": 160, "barrier_by_ωB97M-V_kJ_per_mol": 51.9, "log10_of_the_rate_per_second_with_1_mol_per_L_of_etchant": {"ωB97M-V": 6.7, "PBE0-D3(BJ)": 6.8, "r²SCAN-D4": 7.5, "LC-ωPBE-D3(BJ)": 6.7, "ωB97M-V in C-PCM": 7.2}}], "net_reaction": {"about": "That bond's reaction with the neutral reagent, between separate molecules in the continuum with no explicit water, each at 1 mol/L but for water, which is pure. Against eight measured equilibria, ωB97M-V's net reactions are 28 kJ/mol (109%) too favourable for the four in which HF replaces a borate's OH, and 6 (47%) off on average for the rest.", "smiles": "O=P(O)(O)O + [OH][Ge]([OH])([OH])[O][Ge]([OH])([OH])[OH] >> O=P(O)(O)[O][Ge]([OH])([OH])[OH] + [OH][Ge]([OH])([OH])[OH]", "free_energy_at_25_C_kJ_per_mol": {"ωB97M-V": -1.2, "PBE0-D3(BJ)": -1.5, "r²SCAN-D4": -0.5, "LC-ωPBE-D3(BJ)": -1.7, "CCSD(T)": -0.3, "ωB97M-V in C-PCM": 4.0}, "energy_without_thermal_terms_by_ωB97M-V_kJ_per_mol": -1.3}, "other_saddles_or_held_points": {"about": "These are the structures' own B3LYP-D4 energies, with no thermal terms, above the reactants' complex. None is on the paths above.", "list": [{"between": ["the reactants' complex", "an adduct"], "is_a_saddle": true, "energy_kJ_per_mol": 34.7, "changing_bonds_ang": ["Ge–O 2.30"]}, {"between": ["an adduct", "a side reaction's product"], "is_a_saddle": true, "energy_kJ_per_mol": 65.3, "changing_bonds_ang": ["Ge–O 2.69", "O–H 1.16", "O–H 1.25"]}, {"between": ["the products' complex", "an adduct"], "is_a_saddle": true, "energy_kJ_per_mol": 67.8, "changing_bonds_ang": ["O–Ge 2.02", "O–H 1.28", "O–H 1.16"]}]}, "starts_in_the_search": 10380, "series": ["Ge–OGe(OH)₃, with OH or F on the centre, in which what changes is the number of F groups on the centre", "Ge(OH)₃ bound to a bridge or a halogen, in which what changes is the group that leaves", "M(OH)₃–OM(OH)₃, in which what changes is the element M", "Ge(OH)₃–OGe(OH)₃ with each etchant"], "structures_ang": {"the separate cluster": ["O -1.713 0.677 0.645", "Ge -0.489 -0.357 1.429", "O 0.066 0.239 2.997", "O -1.063 -1.975 1.843", "O 0.837 -0.387 0.258", "Ge 0.955 0.186 -1.424", "O 2.352 1.255 -1.607", "O -0.570 0.955 -1.904", "O 1.410 -1.136 -2.508", "H -2.595 0.633 1.051", "H 0.411 1.146 2.950", "H -1.401 -2.460 1.071", "H 2.268 2.072 -1.087", "H -1.192 0.974 -1.143", "H 0.725 -1.821 -2.571"], "the reactants' complex": ["O -2.230 0.255 -0.519", "Ge -1.682 0.939 1.048", "O -0.703 2.342 0.652", "O -3.007 1.545 2.041", "O -0.827 -0.330 1.948", "Ge 0.758 -1.083 1.707", "O 2.053 0.071 1.407", "O 0.728 -2.146 0.259", "O 1.015 -1.972 3.208", "O -0.559 0.518 -2.530", "P 0.958 0.458 -2.135", "O 1.724 0.873 -3.448", "O 1.411 -1.034 -2.019", "O 1.272 1.281 -0.930", "H -2.573 -0.652 -0.448", "H 0.040 2.076 0.053", "H -3.563 0.834 2.402", "H 1.884 0.556 0.560", "H -0.053 -2.723 0.209", "H 1.812 -2.529 3.184", "H -1.212 0.416 -1.767", "H 1.604 1.800 -3.723", "H 1.148 -1.495 -1.159"], "saddle 1": ["O -1.583 -2.642 -1.820", "Ge -0.010 -2.212 -1.142", "O 0.314 -3.333 0.188", "O 1.046 -2.269 -2.554", "O -0.194 -0.512 -0.516", "Ge 1.248 0.379 0.272", "O 1.613 0.159 2.004", "O 2.049 1.594 -0.755", "O 2.271 -1.038 -0.299", "O -2.342 2.245 1.921", "P -1.589 1.977 0.558", "O -2.172 0.817 -0.221", "O -1.889 3.289 -0.256", "O -0.102 1.789 0.818", "H -2.262 -2.782 -1.140", "H 1.140 -3.110 0.649", "H 1.922 -1.927 -2.297", "H 1.120 0.797 2.545", "H 1.606 2.454 -0.679", "H 2.835 -1.403 0.400", "H -2.191 1.581 2.618", "H -1.216 0.019 -0.449", "H -1.612 4.127 0.155"], "intermediate 1": ["O 2.580 0.708 -1.121", "Ge 1.549 1.755 -0.146", "O 0.173 2.514 -0.928", "O 2.671 2.977 0.448", "O 0.921 0.840 1.307", "Ge -0.482 -0.742 1.255", "O -1.706 -2.085 0.960", "O -1.625 0.393 2.005", "O 0.769 -1.620 2.160", "O -2.306 -1.460 -1.449", "P -1.028 -0.636 -1.823", "O -1.295 0.708 -2.386", "O -0.207 -1.469 -2.888", "O -0.132 -0.575 -0.536", "H 2.135 -0.124 -1.356", "H -0.374 1.899 -1.481", "H 2.227 3.742 0.850", "H -2.397 -2.124 1.640", "H 0.463 -2.521 2.357", "H -0.026 -2.396 -2.649", "H -2.250 -1.836 -0.502", "H -1.196 1.237 2.220", "H 1.535 0.816 2.063"], "saddle 2": ["O 2.540 -0.523 0.749", "Ge 2.165 -0.096 -0.918", "O 1.471 -1.409 -1.886", "O 3.746 0.343 -1.577", "O 1.025 1.291 -1.028", "Ge -1.248 1.208 0.134", "O -1.691 1.708 -1.492", "O -0.394 2.262 1.260", "O -2.815 0.933 0.965", "O -1.205 -2.965 0.371", "P -0.808 -1.674 1.191", "O 0.458 -1.937 1.907", "O -2.015 -1.313 2.130", "O -0.688 -0.518 0.132", "H 1.821 -1.033 1.197", "H 0.519 -1.519 -1.716", "H 3.701 0.637 -2.502", "H -0.896 1.768 -2.050", "H -3.109 1.681 1.511", "H -2.525 -0.500 1.841", "H -2.052 -2.920 -0.108", "H 0.524 2.426 0.984", "H 1.477 2.150 -1.097"], "the products' complex": ["O 0.033 -2.317 1.007", "Ge -0.831 -2.044 -0.539", "O 0.239 -1.825 -1.917", "O -1.833 -3.426 -0.989", "O -1.783 -0.588 -0.152", "Ge 0.772 1.870 -0.799", "O 1.682 0.448 -1.325", "O 1.490 3.434 -1.164", "O -0.807 1.565 -1.543", "O 0.578 1.797 3.476", "P 0.317 1.063 2.225", "O 1.205 -0.227 2.083", "O 0.652 1.977 0.977", "O -1.188 0.632 2.098", "H 0.578 -3.122 1.012", "H 0.819 -1.037 -1.778", "H -2.449 -3.692 -0.286", "H 2.527 0.319 -0.863", "H 1.642 3.568 -2.115", "H -1.391 2.343 -1.545", "H -1.587 0.156 -0.775", "H 0.781 -1.038 1.661", "H -1.446 0.142 1.253"]}, "run_times": ["search by a learned potential (OrbMol-v2) plus a model of solvation, 3 runs (14 to 23 atoms): 130 to 1,430 s each on 16 vCPUs (AMD EPYC).", "convergence of saddles, with the descents to their ends, by B3LYP-D4 in C-PCM water, in PySCF, 5 runs (23 atoms): 704 to 1,575 s each on 16 vCPUs (AMD EPYC, Intel Xeon).", "relaxation of the lowest candidates by B3LYP-D4 in C-PCM water, in PySCF, 4 runs (23 atoms): 49 to 613 s each on 16 vCPUs (AMD EPYC, Intel Xeon).", "vibrations by B3LYP-D4 in C-PCM water, in PySCF, 5 runs (23 atoms): 441 to 719 s each on 32 vCPUs (AMD EPYC).", "def2-TZVPD single points in PySCF, in four functionals in SMD water, and in ωB97M-V also in C-PCM and a vacuum, 6 runs (23 atoms): 681 to 821 s each on 8 vCPUs (AMD EPYC, Intel Xeon).", "relaxation of the lowest candidates by B3LYP-D4 in C-PCM water, in PySCF, 2 runs (14 to 15 atoms): 247 to 366 s each on 8 vCPUs (Intel Xeon).", "vibrations by B3LYP-D4 in C-PCM water, in PySCF, 2 runs (14 to 15 atoms): 235 to 256 s each on 16 vCPUs (AMD EPYC, Intel Xeon).", "search by a learned potential (OrbMol-v2) plus a model of solvation, 2 runs (8 to 9 atoms): 161 to 198 s each on 4 vCPUs (AMD EPYC, Intel Xeon).", "relaxation of the lowest candidates by B3LYP-D4 in C-PCM water, in PySCF, 2 runs (8 to 9 atoms): 66 to 86 s each on 4 vCPUs (AMD EPYC, Intel Xeon).", "vibrations by B3LYP-D4 in C-PCM water, in PySCF, 2 runs (8 to 9 atoms): 79 to 126 s each on 4 vCPUs (AMD EPYC).", "def2-TZVPD single points in PySCF, in four functionals in SMD water, and in ωB97M-V also in C-PCM and a vacuum, 4 runs (8 to 15 atoms): 103 to 336 s each on 4 vCPUs (AMD EPYC)."]}